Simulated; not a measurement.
{"formula": "TiNb3O6", "space_group": "R-3", "property": "surface energy and band edges", "of": {"face": "(1 1 -2 0)", "termination": "O, with O (out of NbO2) at 0.33 Å, NbO (out of NbO2) at 1.14 Å and NbO at 1.78 Å beneath it as cut"}, "method": {"name": "r²SCAN+U (U = 1.4 eV on Ti) on a slab, with HSE06 for the band edges that are marked so", "program": "dft", "known_error": "In our tests on ten faces, ionisation energies were on average 0.4 eV off in HSE06 and 0.8 in r²SCAN, and up to 1.1 and 1.7 too low (MgO), and seven faces' affinities 0.3 and 0.4 eV off on average, and up to 0.9 and 1.2; the surface energy is untested. No slab in those tests had a U."}, "notes": ["The cut isn't flat, but goes round some atoms.", "The cut breaks 6.1 Nb–O (2.22 Å) and 6.1 Ti–O (1.88 Å) bonds per nm², for the two new faces together.", "With a U, the d or f electrons at a face may have several states, and no other was sought.", "The slab is bare and stoichiometric. A learned potential (PET-OMat) chose its cut and starting positions, from which r²SCAN+U relaxed it, with its middle held. A reconstruction may have been missed.", "The remaining notes are on the crystal's structure and ground state.", "In our tests on oxides, the gap in r²SCAN with a U missed measured ones by 0.5 eV on average, and was about as often too wide as too narrow."], "structure": {"cell": {"a": 7.933, "c": 14.421}, "sites": [["Ti", "6c", 0, 0, 0.2266], ["Nb", "18f", 0.0215, 0.2169, 0.4223], ["O", "18f", 0.0271, 0.2063, 0.6732], ["O", "18f", 0.0768, 0.2377, 0.1666]], "relaxed_in": "r²SCAN+U (U = 1.4 eV on Ti)", "starting_structure": "a calculated one from the Materials Project", "slab": {"atoms": 100, "thickness_A": 19.8, "surface_cell": {"a": 6.64, "b": 10.35, "gamma": 105.9}}}, "values": {"surface_energy_J_per_m2": 1.2, "ionisation_energy_eV": 5.25, "electron_affinity_eV": 4.49, "ionisation_energy_hse06_eV": 5.64, "electron_affinity_hse06_eV": 4.27, "gap_at_face_eV": 0.76, "tensile_surface_stress_averaged_over_directions_N_per_m": -0.4, "outer_atoms_move_out_from_slab_middle_A": {"O": -0.14}}, "ground_state": {"method": "r²SCAN+U", "program": "dft", "energy_above_hull_meV_per_atom": 0, "magnetic_order": "none"}, "run_times": {"this_property": ["The learned potential PET-OMat, first guess at the structure, which DFT may not use (20 atoms): 8 s on 4 vCPUs (Intel Xeon).", "The learned potential PET-OMat, screening and relaxations of candidate slabs, 4 runs: from 2.3 min (at most 128 atoms, 1 face) to 11 min (at most 128 atoms, 14 faces) on 16 vCPUs (AMD EPYC), summing to 20 min.", "r²SCAN+U relaxation in a fixed cell, 4 runs (cell with vacuum): from 2.4 min (40 atoms, 16 k-points, 6 steps) to 8.6 min (100 atoms, 12 k-points, 5 steps) on 16 vCPUs (AMD EPYC), summing to 21 min.", "r²SCAN+U relaxation in a fixed cell, 5 runs (cell with vacuum): from 7.6 min (100 atoms, 12 k-points, 4 steps) to 70 min (160 atoms, 12 k-points, 10 steps) on 32 vCPUs, summing to 2.9 h.", "r²SCAN+U single point, 10 runs: from 18 s (20 atoms, 160 k-points) to 6.7 min (100 atoms, 15 k-points, cell with vacuum) on 16 vCPUs (AMD EPYC), summing to 21 min.", "r²SCAN+U single point, 2 runs (20 atoms): 36 s (135 k-points) and 39 s (150 k-points) on 4 vCPUs (AMD EPYC).", "r²SCAN+U single point, 4 runs (cell with vacuum): from 3.4 min (100 atoms, 10 k-points) to 14 min (160 atoms, 27 k-points) on 32 vCPUs, summing to 35 min.", "r²SCAN+U single point with band energies (60 atoms, 25 k-points, bands at 20 k-points, cell with vacuum): 2.2 min on 16 vCPUs (AMD EPYC).", "r²SCAN+U single point with band energies, 2 runs (20 atoms, bands at 1 k-point): 9 s (4×4×4 k-mesh) and 10 s (80 k-points) on 4 vCPUs (AMD EPYC).", "r²SCAN+U single point with band energies, 3 runs (cell with vacuum): from 2.5 min (100 atoms, 15 k-points, bands at 17 k-points) to 30 min (160 atoms, 27 k-points, bands at 11 k-points) on 32 vCPUs, summing to 42 min.", "HSE06 single point, 3 runs: from 40 s (20 atoms, 4×4×4 k-mesh) to 52 min (60 atoms, 6 k-points, cell with vacuum) on 16 vCPUs, summing to 71 min.", "HSE06 single point (100 atoms, 3 k-points, cell with vacuum): 73 min on 32 vCPUs (Intel Xeon).", "HSE06 single point, out of memory (100 atoms, 8 k-points, cell with vacuum): 62 s on 16 vCPUs (AMD EPYC).", "Together these used 208 vCPU-hours.", "These runs were for 4 cuts of its faces together."]}}